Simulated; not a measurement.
{"formula": "CsK2IrO2", "space_group": "Pnnm", "property": "magnetic ground state among collinear orders", "method": {"name": "r²SCAN+rVV10", "program": "dft", "known_error": "On insulators without a U in our tests, it told rightly whether a magnet has a net moment or is an antiferromagnet in 124 of 135, missed measured ordered moments by 0.4 μB on average, and gave an order to 9 of 22 that really have none. Its competing phases and elements may have used any of our builds. Put on one zero, their energies agreed within 0.13 meV per atom in nine of ten, but about one magnetic run in fifty ended in another state."}, "notes": ["The moments are spins alone, and a site's is that within a sphere whose radius is about 0.4 of its atom's shortest bond. That holds only a third to three quarters of a 4d or 5d ion's spin.", "The values with spin–orbit coupling rest on a further run, with no atom moved and the spins started along c. All the others leave it out.", "Without a U, the gap in r²SCAN+rVV10 of a compound with moments on an open d shell can be several times too narrow.", "With spin–orbit coupling a gap in r²SCAN+rVV10 is usually too narrow, so it needn't be nearer the real one than the gap without.", "The magnetic orders were compared without spin–orbit coupling, which is strong on Ir, and can change which is lowest."], "caution": "Some of these results are doubtful; see the notes after them.", "values": {"magnetic_order": "antiferromagnetic", "kind_of_order_is_decided_in_this_method": true, "net_moment_μB_per_formula_unit": 0.0, "site_moments_μB": {"Ir": [0.86, -0.86], "O": [0.28, -0.28]}, "with_spin_orbit": {"sizes_of_spin_moments_μB": {"Ir": 0.82, "O": 0.27}}, "without_it_on_the_same_k_points": {"sizes_of_spin_moments_μB": {"Ir": 0.86, "O": 0.28}}, "list_of_orders": [{"order": "the ground state's order (spins opposed in all of the Ir–Ir pairs at 4.73 Å, none at 5.93 Å and half at 6.35 Å)", "energy_meV_per_magnetic_atom": -0.8}, {"order": "spins opposed in none of the Ir–Ir pairs at 4.73 Å, all at 5.93 Å and half at 6.35 Å", "energy_meV_per_magnetic_atom": -0.7}, {"order": "parallel spins", "energy_meV_per_magnetic_atom": 0}, {"order": "spins opposed in all of the Ir–Ir pairs at 4.73 Å, all at 5.93 Å and half at 6.35 Å", "energy_meV_per_magnetic_atom": 0.1}]}, "structure": {"cell": {"a": 5.933, "b": 10.178, "c": 4.735}, "sites": [["Cs", "2a", 0, 0, 0], ["K", "4g", 0.4227, 0.2303, 0], ["Ir", "2c", 0, 0.5, 0], ["O", "4g", 0.2126, 0.6374, 0]], "relaxed_in": "r²SCAN+rVV10", "starting_structure": "a calculated one from the Alexandria database"}, "ground_state": {"method": "r²SCAN+rVV10", "program": "dft", "energy_above_hull_meV_per_atom": 70}, "notes_on_the_results": {"notes": ["By their coarse meshes of k-points, the list's energies can be several meV off.", "The lowest orders that were compared lie within 1 meV per magnetic atom of each other, so in this method the crystal would order only below about 10 K, if at all, unless other pairs of spins couple more strongly.", "Spins are opposed in all of the Ir–Ir pairs at 4.73 Å and in none at 5.93 Å. The spins form (001) layers 2.4 Å apart, two up and two down.", "This is the lowest state found from seven collinear starts. The list's distances and energies, per Ir, are from rougher runs with fewer k-points, on the structure relaxed from parallel spins. With the full k-points, and relaxed only where that promised a gain, this state lies 0.8 meV per Ir below parallel spins. Relaxing this order promised next to no gain, so its structure is the one to which the parallel start relaxed. The list leaves out further states, from +0.1 up."]}}